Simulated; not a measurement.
{"formula": "CuZn2GaSe4", "space_group": "I-42m", "property": "point defect", "of": {"defect": "Mg on Cu's site"}, "method": {"name": "r²SCAN supercell at one k-point, searched from several starting structures in PBEsol, corrected for its size, and set against HSE06's band edges", "program": "VASP 6.6.1, with our DFT code for the band edges and the permittivity, and pydefect 0.10.1 for the correction", "known_error": "Twenty donors' levels were 0.15 eV from measured ones on average, but the seven deeper than 0.1 eV were 0.4 off and the worst 1.4; formation energies were 0.5 eV off for Schottky and Frenkel pairs, nearly all in halides, and a like calculation of neutral oxygen vacancies was 0.8 eV off."}, "notes": ["Charges from +1 to −1 were calculated, in a supercell of 48 atoms whose images lie 10.5 Å apart. There, at one mean-value k-point, away from Γ, VASP relaxed nine defect structures with PBEsol, and then, with r²SCAN, the best at each charge that the defect held. A relaxation stops, often at its first step in the second functional, once it is predicted to gain under 4 meV more in the first or 8 meV in the second, and that gain is counted. One that runs out of steps may have up to 50 meV left. The size correction (after Kumagai and Oba) uses a static permittivity of 10.3 to 10.5 by axis.", "Only the nearest neighbours are listed, so longer bonds may be left out.", "The remaining notes are on the crystal's structure and ground state.", "r²SCAN puts Cu's and Ag's filled d levels too high, so such a compound's gap is typically 0.6 to 1.1 eV too narrow, and can close."], "values": {"host_band_gap_eV": 1.8, "stable_charges": [1, 0], "transition_levels": [{"charges": "+1/0", "above_valence_band_eV": 1.78, "below_conduction_band_eV": 0.02, "kind": "shallow donor"}], "formation_energy_with_fermi_level_at_valence_band_top_eV": {"+1": -0.59, "0": 1.19, "-1": 3.74}, "formation_energy_with_fermi_level_in_mid_gap_eV": 0.31, "growth_for_these_energies": {"favours_the_defect": "most", "chemical_potentials_from_elements_at_0_K_eV": {"Mg": -2.05, "Cu": 0.0}, "in_equilibrium_with": ["elemental Cu", "solid ZnSe from the Materials Project", "solid CuGaSe₂ from the Materials Project", "solid MgSe from the Materials Project", "solid ZnGa₂Se₄ from the Materials Project"]}}, "structure": {"cell": {"a": 5.641, "c": 11.197}, "sites": [["Cu", "2a", 0, 0, 0], ["Zn", "4d", 0, 0.5, 0.25], ["Ga", "2b", 0, 0, 0.5], ["Se", "8i", 0.2492, 0.2492, 0.1226]], "relaxed_in": "r²SCAN", "starting_structure": "a calculated one from the Materials Project"}, "ground_state": {"method": "r²SCAN", "program": "our DFT code", "energy_above_hull_meV_per_atom": 4, "magnetic_order": "none"}, "notes_on_the_results": {"notes": ["Aligned by the mean electrostatic potential, HSE06's valence-band top lies 0.55 eV below r²SCAN's, and its conduction-band bottom 0.22 eV above r²SCAN's, whose gap is 1.04 eV with the supercell's settings. Unless it is said below, a deep level stays put while those edges move, so its depth changes by that edge's shift.", "The level (+1/0) is shallow: no deeper state of its electron was found by a search that began in PBEsol, and a hydrogen-like model with a calculated band mass of 0.12 free-electron masses binds it by roughly 0.016 eV. No negative state was found to be stable in the gap (though the crossing (+1/−1) lies only 0.37 eV inside the conduction band).", "At a charge of +1, it has 4 Se at 2.53 Å, where Cu had 4 Se at 2.42 Å.", "At a charge of −1 it or the atoms near it can rearrange, but the best such structure that was found misses being stable by 0.75 eV where it comes nearest: it has 4 Se at 2.54 to 2.61 Å and 1 Ga at 2.73 Å, where Cu had 4 Se at 2.42 Å, and one Ga atom has moved 1.5 Å towards the defect's site.", "These energies put the crystal 4 meV per atom above its competing phases of other formulas, which is within the functional's error, so it is taken as level with them, which narrows the chemical potentials' range or fixes them.", "At a charge of −1 the extra electrons spread widely from each of the search's usual starting structures that settled in PBEsol, whose conduction band lies too low. So three distorted starting structures were relaxed again at a k-point where that band lies 0.38 eV higher. The lowest structure that kept those electrons localised was relaxed in r²SCAN at the usual k-point, and kept them there too.", "With the Fermi level less than 0.59 eV above the valence-band top its energy is below zero, so it would form until it had pushed the Fermi level back."]}, "run_times": {"this_property": ["Our DFT code, r²SCAN single point (8 atoms, 75 k-points): 8 s on 4 vCPUs (Intel Xeon 6975P-C).", "Our DFT code, HSE06 single point (8 atoms, 75 k-points): 33 s on 16 vCPUs (AMD EPYC).", "Our DFT code, r²SCAN single point with band energies (8 atoms, 5×5×5 k-mesh, bands at 4 k-points): 11 s on 4 vCPUs (AMD EPYC).", "Our DFT code, r²SCAN DFPT Γ-point phonons, permittivity and Born charges with their ground state (8 atoms, 147 k-points, 8×8×8 k-mesh for the density and further k-points of its own for the field's response): 67 s on 16 vCPUs (AMD EPYC).", "pydefect, finite-size charge corrections, 10 runs: 2 s each on 4 vCPUs (AMD EPYC), summing to 20 s.", "Its runs, timed or not, include those on the perfect crystal, and any on an element, but not those behind its hull of competing phases."]}}